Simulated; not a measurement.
{"formula": "Sr2Si", "space_group": "Pnma", "property": "point defect", "of": {"defect": "interstitial H"}, "method": {"name": "HSE06 supercell at one k-point, with the atoms held where r²SCAN left them after a search in PBEsol, and corrected for its size", "program": "VASP 6.6.1, with our DFT code for the band gap and the permittivities, and pydefect 0.10.1 for the correction", "known_error": "Hydrogen's levels were 0.09 eV from measured ones on average in eight semiconductors."}, "notes": ["Charges from +1 to −1 were calculated, in a supercell of 48 atoms whose images lie 12.6 Å apart. There, at one mean-value k-point, away from Γ, VASP relaxed twelve defect structures with PBEsol, and then, with r²SCAN, the best at each charge that the defect held. A relaxation stops, often at its first step in the second functional, once it is predicted to gain under 4 meV more in the first or 8 meV in the second, and that gain is counted. One that runs out of steps may have up to 50 meV left. The size correction (after Kumagai and Oba) uses a static permittivity of 22 to 26 by axis.", "Only its likeliest places were calculated, so a lower one may have been missed. Only the nearest neighbours are listed, so longer bonds may be left out."], "values": {"host_band_gap_eV": 0.82, "stable_charges": [1, -1], "transition_levels": [{"charges": "+1/-1", "above_valence_band_eV": 0.5, "below_conduction_band_eV": 0.32}]}, "structure": {"cell": {"a": 8.132, "b": 5.142, "c": 9.58}, "sites": [["Sr", "4c", 0.0187, 0.25, 0.1739], ["Sr", "4c", 0.1506, 0.25, 0.5785], ["Si", "4c", 0.2532, 0.25, 0.8985]], "relaxed_in": "r²SCAN", "starting_structure": "a measured one from the Crystallography Open Database"}, "ground_state": {"method": "r²SCAN", "program": "our DFT code", "energy_above_hull_meV_per_atom": 0, "magnetic_order": "none"}, "notes_on_the_results": {"notes": ["VASP then ran HSE06 on three of the defect's structures and on the perfect cell, with the atoms held. Those are the states that were stable in r²SCAN or might become so, and the hybrid hasn't tested any other charge. The valence-band top is the perfect cell's highest level, moved by r²SCAN's step from its k-point to the true top, and the gap of 0.8 eV is HSE06's by our DFT code.", "As the Fermi level rises through the gap, the defect's charge goes from +1 to −1. (+1/−1) lies 0.50 eV above the valence-band top and 0.32 eV below the conduction-band bottom. It takes more than one electron at once (negative U), and there the charge 0 lies 0.31 eV higher by a hydrogen-like estimate.", "Counting from the valence-band top, the study from r²SCAN's energies, in the same gap, has (+1/−1) at 0.52 eV.", "At a charge of +1, it has 1 Si at 1.58 Å. At a charge of −1, it has 4 Sr at 2.30 to 2.43 Å.", "The remaining notes are on the crystal's structure and ground state.", "At its size, the gap in r²SCAN is typically 20 to 40% too narrow, by our tests, and can be under half the real one."]}, "run_times": {"this_property": ["Our DFT code, r²SCAN single point (12 atoms, 24 k-points): 4 s on 4 vCPUs (Intel Xeon 6975P-C).", "Our DFT code, HSE06 single point with band energies (12 atoms, 54 k-points, bands at 3 k-points): 86 s on 32 vCPUs (AMD EPYC).", "Our DFT code, r²SCAN single point with band energies (12 atoms, 54 k-points, bands at 4 k-points): 6 s on 4 vCPUs (AMD EPYC 9R45).", "Our DFT code, r²SCAN DFPT Γ-point phonons, permittivity and Born charges with their ground state (12 atoms, 108 k-points, further k-points of its own for the field's response): 5.6 min on 4 vCPUs (Intel Xeon 6975P-C).", "pydefect, finite-size charge corrections, 14 runs: 2 to 3 s each on 4 vCPUs (AMD EPYC), summing to 33 s.", "Its runs, timed or not, include those on the perfect crystal, and the semilocal search for the defect's structures."]}}